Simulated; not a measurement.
{"formula": "Mn2Ti3S8", "space_group": "C2/m", "property": "refractive index and optical absorption", "method": {"name": "r²SCAN by independent particles, moved to HSE06's gap, without excitons, local fields, phonons or spin–orbit coupling", "program": "dft", "known_error": "Our tests don't cover a spectrum that fails its checks."}, "notes": ["HSE06 can hold up moments and open a false gap in a compound that is really a metal, as many with one d electron or a mixed valence are.", "The remaining notes are on the crystal's structure and ground state.", "r²SCAN can choose the wrong magnetic order, or give one to a crystal that really has none."], "caution": "Some of these results are doubtful; see the notes after them.", "values": {"refractive_index_at_589_nm": null, "onset_of_direct_absorption_at_1_per_μm_eV": null}, "structure": {"cell": {"a": 11.615, "b": 7.004, "c": 6.104, "beta": 93.97}, "sites": [["Mn", "4i", 0.2757, 0, 0.9514], ["Ti", "2a", 0, 0, 0], ["Ti", "4h", 0, 0.2544, 0.5], ["S", "4i", 0.117, 0, 0.3425], ["S", "4i", 0.3835, 0, 0.631], ["S", "8j", 0.1235, 0.2396, 0.8445]], "relaxed_in": "r²SCAN", "starting_structure": "a calculated one from the Alexandria database"}, "ground_state": {"method": "r²SCAN", "program": "dft", "energy_above_hull_meV_per_atom": 39, "magnetic_order": "antiferromagnetic"}, "notes_on_the_results": {"notes": ["The unshifted direct gap is under 0.15 eV. The dipoles grow as one over that gap, and a shift doesn't shrink them, so the absorption near the edge can be far too high. So none of the figures in these notes is given as a value.", "Optical spectrum by independent particles, in the DFT code with r²SCAN, without excitons, local fields, phonons or spin–orbit coupling. Every transition is moved up by 0.54 eV, which makes the least direct gap 0.67 eV, as in HSE06. That is also its band gap, to within 0.02 eV.", "The transition across r²SCAN's least direct gap is weak: its Kane energy 2|p|²/m is 0.02 eV, as a mean over polarisations. The first one at that point whose mean Kane energy is 1 eV or more lies 1.26 eV higher.", "Averaged over polarisations, absorption reaches 1 per μm (10⁴ cm⁻¹) at 1.03 eV, which is 0.38 eV above the band gap of 0.66 eV, and 10 per μm at 1.22 eV. At 589 nm (2.10 eV) it is 45 per μm. Direct absorption that is under 1 per μm, but can still matter in a thick piece, begins at the least direct gap of 0.67 eV.", "Some polarisation reaches 1 per μm at 0.67 eV, but from 0.75 to 0.90 eV none does, and only at 1.07 eV do they all. So no spread is given. The first polarisation lies along b and the last at 40° from c, 90° apart. In between, the strongest absorption falls back to 0.71 per μm, at 0.77 eV.", "Up to 8 eV, the mean ε₂, smoothed by 0.1 eV, has peaks of 15 at 1.4 eV, 15 at 2.0 eV and 8.4 at 5.1 eV.", "With the ions held, the mean permittivity is 14.67 in the static limit, for a long-wave index of 3.83 and a birefringence of 0.330. At 589 nm the mean refractive index is 3.35 (2.53 at 41° from c, 3.53 along b and 3.90 at 37° from a), with a birefringence of 1.366. That photon's energy lies above the direct gap, so the index there is the real part of a complex one, and can change fast with the wavelength. The mean index doesn't rise from 656 nm to 486, where it is 4.01 and 3.05, so it has no Abbe number.", "Sunlight (AM1.5G) offers 61.1 mA/cm² above the band gap of 0.66 eV, of which a film 500 nm thick on a mirror, with no reflection at its front, absorbs 52.2. With only the radiative loss of a perfect absorber with that gap, the film's efficiency would be 18.2%.", "The shift exceeds the gap that it corrects, so the strength of the absorption near the edge is uncertain. In a magnet one shift for all transitions is crude, and those within an ion's own shell, which colour many such crystals, are missing.", "The remaining notes are on the crystal's structure and ground state.", "Calculated moments can open a gap as narrow as this crystal's in one that is really a metal, as r²SCAN's do in TaSe₂, though a real gap may also be wider."]}, "run_times": {"this_property": ["HSE06 single point with band energies, 2 runs (26 atoms, 18 k-points, spin-polarised): 74 s (bands at 8 k-points) and 77 s (bands at 7 k-points) on 16 vCPUs (AMD EPYC).", "PBEsol+U single point (26 atoms, 6 k-points, spin-polarised): 13 s on 4 vCPUs (AMD EPYC).", "HSE06 single point (26 atoms, 18 k-points, spin-polarised): 54 s on 16 vCPUs (AMD EPYC).", "r²SCAN single point with independent-particle optics (26 atoms, 180 k-points, 90-point k-mesh for the optics, 261 bands, k·p interpolation between the k-points, spin-polarised): 2.4 min on 16 vCPUs (AMD EPYC).", "r²SCAN single point with independent-particle optics (26 atoms, 180 k-points, 1 k-point for the optics, 82 empty bands, spin-polarised): 70 s on 16 vCPUs (AMD EPYC).", "Together these used 1.9 vCPU-hours."]}}